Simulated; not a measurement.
{"formula": "Rh2Sb", "space_group": "Pnma", "property": "phonon-limited electrical resistivity", "method": {"name": "Harmonic phonons and their coupling to the electrons by linear response in r²SCAN, without spin–orbit coupling, and then the Boltzmann equation, whose result our own script scales to the converged plasma energy", "program": "dft", "known_error": "In our tests it gave 0.35 to 1.6 times the measured resistivities of 37 compounds, and typically 0.85 times."}, "notes": ["The mesh of phonons stands for a supercell 12 Å wide. The electrons' smearing of 0.4 eV, with which the phonons were calculated, can hide a weak charge-density wave. For the sums over the Fermi surface, the phonons and their coupling were interpolated onto a much denser mesh.", "The resistivity that is given without an axis is the inverse of the conductivity's mean over directions, the mean free path is a mean too, and the plasma energy a root mean square.", "In our tests on 20 superconductors, λ in r²SCAN was typically 1.5 times the value inferred from experiment."], "caution": "Some of these results are doubtful; see the notes after them.", "structure": {"cell": {"a": 5.803, "b": 4.171, "c": 7.971}, "sites": [["Rh", "4c", 0.04, 0.25, 0.1987], ["Rh", "4c", 0.1583, 0.25, 0.5691], ["Sb", "4c", 0.2171, 0.25, 0.8917]], "relaxed_in": "r²SCAN", "starting_structure": "a measured one from the Crystallography Open Database"}, "values": {"resistivity_300K_microohm_cm": 69, "resistivity_by_axis_300K_microohm_cm": {"a": 90, "b": 69, "c": 57}, "resistivity_rise_300K_percent_per_K": 0.35, "resistivity_77K_microohm_cm": 13, "resistivity_of_8nm_wire_along_best_of_three_axes_300K_microohm_cm": 71, "current_weighted_mean_free_path_300K_nm": 3.5, "drude_lifetime_300K_fs": 12, "electronic_thermal_conductivity_by_wiedemann_franz_300K_W_per_m_K": 11, "plasma_energy_eV": 2.5, "plasma_energy_by_axis_eV": {"a": 2.2, "b": 2.5, "c": 2.7}, "root_mean_square_fermi_speed_1e6_m_per_s": 0.26, "states_of_both_spins_at_fermi_level_per_eV_per_atom": 0.57, "electron_phonon_coupling_lambda": 0.35, "transport_electron_phonon_coupling": 0.35, "phonon_energy_below_which_half_of_the_transport_coupling_lies_meV": 14, "phonon_energy_below_which_half_of_the_resistivity_at_77K_lies_meV": 12}, "ground_state": {"method": "r²SCAN", "program": "dft", "energy_above_hull_meV_per_atom": 4, "magnetic_order": "none"}, "notes_on_the_results": {"notes": ["The density of states is averaged over much less than 0.1 eV, and a mean over that range differs from it.", "In μΩ cm, the resistivity is 1207 times the transport coupling, λ_tr, over the square of the plasma energy in eV, times 0.97 for how fully 300 K excites the phonons, and times 1.02 for the rest: the current favours the states that scatter least, and the bands change within kT of the Fermi level. The rise with temperature and the value at 77 K are by Ziman's formula, which at 77 K lay 10 to 80% above the full Boltzmann equation in our tests.", "The wire is a square one along c, the best of three directions at right angles, whose walls scatter every electron diffusely. Wires in other directions may differ: in our two tests on cubic metals, they gave up to 7% more in NiAl, and about twice as much in ReO₃.", "The mean free path isn't scaled to the converged plasma energy, and its convergence with the mesh for the Fermi surface wasn't checked. With an eighth of the points on the mesh for the Fermi surface, the resistivity comes out 1% lower, and the wire's differs by 1%. The full mesh's density of states is within 3% of the converged one. The phonons' own mesh wasn't refined. At q = (0, 0, 0.5), q = (0, 0.5, 0.5), q = (0.5, 0, 0.5) and q = (0.5, 0.5, 0.5) in the reciprocal axes of the cell that is given, where a distortion would double the primitive cell, the phonons are merely interpolated, so an instability there could be missed."]}, "run_times": {"this_property": ["r²SCAN single point (12 atoms, 48 k-points): 19 s on 4 vCPUs (Intel Xeon).", "r²SCAN single point (12 atoms, 480 k-points): 5 s on 16 vCPUs (AMD EPYC).", "r²SCAN relaxation (12 atoms, 210 k-points, 2 steps): 4 s on 16 vCPUs (AMD EPYC).", "r²SCAN DFPT electron–phonon coupling with its ground state, Boltzmann resistivity and Eliashberg equations (12 atoms, 216 k-points, 8-point q-mesh, 4,096-point fine k- and q-mesh): 66 min on 60 vCPUs (Intel Xeon).", "Together these used 66 vCPU-hours."]}}